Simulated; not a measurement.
{"formula": "K2Se", "space_group": "Fm-3m", "property": "the gap and the moments in HISS, a hybrid with two range separations", "method": {"name": "a middle-range hybrid, starting from the crystal as relaxed in r²SCAN+rVV10", "program": "dft", "run_in": "HISS", "in_general": "HISS has exact exchange only at middle range (Lucero et al., 2012). Spin–orbit coupling and zero-point motion are left out. Allowing for those, in our tests it usually beat HSE06 in main-group semiconductors above 1.5 eV (tetrahedral ones mostly within 0.3), copper and silver halides, and wide-gap ionic crystals, though there it stays too narrow. Narrower gaps were too wide, and transition-metal oxides' by up to 3 eV. The DFT code gives the levels and the moments, and our own scripts find the band edges among them.", "caveats": ["The authors of HISS fitted its three parameters partly to the band gaps of a small set of solids, and this crystal may have been among them."]}, "notes": ["The DFT code calculated the crystal as relaxed in r²SCAN+rVV10, with no atom moved, in HISS, which has exact exchange only at middle range, on PBE: at most 36%, where two electrons are 0.8 Å apart, and none where they meet or are far apart."], "structure": {"cell": {"a": 7.628}, "sites": [["K", "8c", 0.25, 0.25, 0.25], ["Se", "4a", 0, 0, 0]], "relaxed_in": "r²SCAN+rVV10", "starting_structure": "a measured one from the Crystallography Open Database"}, "values": {"band_gap_by_HISS_in_eV": 3.41, "excess_of_the_least_direct_gap_over_the_band_gap_by_HISS_in_eV": 0.13}, "notes_on_the_results": {"notes": ["Band gap (HISS): 3.41 eV, indirect, from X to Γ. The least direct gap is 3.54 eV, at Γ. r²SCAN+rVV10's own gap is 2.49 eV, and its least direct gap is 2.64 eV."]}, "run_times": {"this_calculation": ["HISS single point with band energies (3 atoms, 5×5×5 k-mesh, bands at 4 k-points): 15 s on 16 vCPUs (Intel Xeon)."]}}